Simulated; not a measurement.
{"formula": "BaB2C2", "space_group": "I4/mcm", "property": "lattice thermal conductivity", "of": {"temperature_K": 300}, "method": {"name": "the phonons' Boltzmann equation with three-phonon, four-phonon and isotope scattering, and wave-like tunnelling between branches, on forces from r²SCAN", "program": "The DFT code, phono3py 4.13 and FourPhonon 1.3, with our own scripts for the force constants", "known_error": "In our test of r²SCAN near 300 K on 44 crystals that are bonded in three dimensions, it lay typically 13% above single crystals' measured values and 50% above polycrystals', and one in ten was off by a factor of 2."}, "notes": ["The conductivity is a mean over directions, for the perfect lattice as it is at 0 K, whether or not that survives to this temperature.", "The force constants were fitted to the forces in 82 randomly displaced supercells, without the long-range forces of Born charges, for which the crystal's gap in r²SCAN is too narrow.", "The strongest bonds set the cubic forces' share, which says little of a loosely held atom.", "The carriers' medians are weighted by the heat that each mode carries, and that of the free path needn't be the product of the other two. These medians follow whichever modes still carry the heat, so more scattering can raise them.", "The carriers' speed along a direction is only its part that way, and the figures that name no direction are of the mean.", "Branches are counted from the lowest at each wavevector.", "The phonons' mesh has 810 wavevectors, and a listed mode's share of the heat is that of all its equivalent wavevectors together. The modes nearest Γ also stand for the longer waves that the mesh misses, so their shares, and those of the lowest frequencies, depend on the mesh.", "Tunnelling between branches is in the conductivity, and is left out of the shares of the heat and of the medians.", "The grains' walls are taken to scatter every phonon. The values by axis within one grain include tunnelling.", "The crystal is taken as perfectly ordered, and any mixing of its elements on one kind of site, as in a solid solution, would usually lower the conductivity, and greatly if their masses differ widely.", "Wavevectors q are in the reciprocal axes of the conventional cell."], "caution": "The crystal's structure or ground state is in some doubt; see the notes after the results.", "values": {"conductivity_W_per_m_K": 33, "conductivity_by_axis_W_per_m_K": {"a": 42, "b": 42, "c": 17}, "isotopically_pure_conductivity_W_per_m_K": 36, "conductivity_in_100_nm_grains_W_per_m_K": 21, "conductivity_by_axis_within_one_100_nm_grain_W_per_m_K": {"a": 28, "b": 28, "c": 7.4}, "frequency_below_which_heat_is_carried_in_100_nm_grains_cm-1": {"50%": 298, "90%": 634}, "percent_of_heat_by_the_lowest_three_branches_in_100_nm_grains": 20, "lattice_thermal_diffusivity_mm2_per_s": 19, "isochoric_heat_capacity_MJ_per_m3_K": 1.79, "heat_carriers": {"median_free_path_nm": 45, "median_speed_km_per_s": 5.7, "median_lifetime_ps": 6.1, "percent_of_heat_capacity_that_carries_half_the_heat": 5.8}, "heat_carriers_along_the_best_direction": {"median_speed_km_per_s": 5.5, "median_lifetime_ps": 4.2, "percent_of_heat_capacity_that_carries_half_the_heat": 3.0}, "heat_carriers_along_the_worst_direction": {"median_speed_km_per_s": 2.7, "median_lifetime_ps": 46, "percent_of_heat_capacity_that_carries_half_the_heat": 0.48}, "frequency_below_which_heat_is_carried_cm-1": {"50%": 260, "90%": 603}, "percent_of_heat_by_frequency_cm-1": {"0 to 100": 38, "100 to 200": 5, "200 to 300": 21, "300 to 400": 9, "400 to 500": 13, "500 to 600": 3, "600 to 700": 8, "over 700": 3}, "percent_of_heat_by_branch": {"1": 11, "2": 11, "3": 15, "4": 1, "5": 2, "6": 3, "7 to 30": 57}, "modes_that_carry_the_most_heat": [{"branch": 3, "at": "q = (1/9, 0, 0)", "equivalent_wavevectors": 4, "frequency_cm-1": 51, "speed_km_per_s": 5.7, "lifetime_ps": 150, "percent_of_heat": 4.1}, {"branch": 3, "at": "q = (1/9, 0, 1/5)", "equivalent_wavevectors": 8, "frequency_cm-1": 60, "speed_km_per_s": 5.0, "lifetime_ps": 74, "percent_of_heat": 2.7}, {"branch": 3, "at": "q = (0, 0, 1/5)", "equivalent_wavevectors": 2, "frequency_cm-1": 44, "speed_km_per_s": 5.7, "lifetime_ps": 150, "percent_of_heat": 2.2}, {"branch": 1, "at": "q = (1/9, 0, 1/5)", "equivalent_wavevectors": 8, "frequency_cm-1": 43, "speed_km_per_s": 3.8, "lifetime_ps": 92, "percent_of_heat": 2.0}, {"branch": 9, "at": "q = (1/3, 1/9, 4/5)", "equivalent_wavevectors": 16, "frequency_cm-1": 263, "speed_km_per_s": 8.9, "lifetime_ps": 8.9, "percent_of_heat": 1.3}, {"branch": 2, "at": "q = (1/9, 0, 1/5)", "equivalent_wavevectors": 8, "frequency_cm-1": 46, "speed_km_per_s": 4.5, "lifetime_ps": 39, "percent_of_heat": 1.1}, {"branch": 3, "at": "q = (1/9, 1/9, 1/5)", "equivalent_wavevectors": 8, "frequency_cm-1": 77, "speed_km_per_s": 4.3, "lifetime_ps": 48, "percent_of_heat": 1.1}, {"branch": 9, "at": "q = (1/3, 1/9, 3/5)", "equivalent_wavevectors": 16, "frequency_cm-1": 263, "speed_km_per_s": 8.8, "lifetime_ps": 7.7, "percent_of_heat": 1.1}], "heat_capacity_weighted_anharmonic_linewidth_percent_of_frequency": 0.62, "cubic_forces_at_classical_thermal_displacements_percent_of_harmonic": 13, "four_phonon_percent_of_heat_carrying_phonons_scattering": 11, "tunnelling_percent_of_conductivity": 1}, "structure": {"cell": {"a": 5.424, "c": 9.043}, "sites": [["Ba", "4a", 0, 0, 0.25], ["B", "8h", 0.1403, 0.6403, 0], ["C", "8h", 0.3425, 0.8425, 0]], "relaxed_in": "r²SCAN", "starting_structure": "a calculated one from the Open Quantum Materials Database"}, "ground_state": {"method": "r²SCAN", "program": "dft", "energy_above_hull_meV_per_atom": 29, "magnetic_order": "none"}, "notes_on_the_results": {"notes": ["The conductivity would be 14% higher without four-phonon scattering, and 3% lower in the relaxation-time approximation.", "Our own correction for the longest sound waves, which phono3py's mesh samples poorly, gives 7% of the conductivity.", "By the fitted force constants, the lowest optical mode at Γ is 83 cm⁻¹, moving the atoms mostly perpendicular to c, with 89% of its kinetic energy on Ba; and the lowest mode of the waves that double the cell, at q = (1/2, 1/2, 0), is 70 cm⁻¹, moving the atoms mostly perpendicular to c, with 100% of its kinetic energy on Ba. A mode can be low because its atoms are heavy, so these shares needn't show which atom is held most loosely.", "A separate calculation of its harmonic spectrum, by frozen waves, found no imaginary mode at its own wavevectors.", "The remaining notes are on the crystal's structure and ground state.", "In r²SCAN, a gap as narrow as this crystal's is often half the real one, or less."]}, "run_times": {"this_property": ["Drawing of randomly displaced supercells: 1 s on 4 vCPUs (AMD EPYC).", "r²SCAN single point, 86 runs: from 7 s (30 atoms, 45 k-points) to 40 s (50 atoms, 50 k-points) on 16 vCPUs, summing to 24 min.", "phono3py and FourPhonon, phonon Boltzmann transport with three-phonon scattering and randomly sampled four-phonon processes, after a fit of force constants to given forces (10 atoms, 810 three-phonon q-points): 2.4 min on 16 vCPUs (AMD EPYC).", "Together these used 6.9 vCPU-hours."]}}